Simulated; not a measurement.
{"formula": "BaV2O5(SeO3)", "space_group": "Pnma", "property": "relaxed structure and ground state", "method": {"name": "r²SCAN+D4", "program": "dft", "in_general": "The crystal is relaxed with density functional theory in a plane-wave PAW code, using r²SCAN+D4, with spin. That is r²SCAN, a meta-GGA functional, with the D4 correction for dispersion forces. DFT starts from a learned potential's guess (PET-MAD or PET-OMat) where that lies near the starting structure, and from the starting structure too where the guess goes far. A few collinear magnetic orders are tried wherever a moment survives, and the relaxation keeps the starting symmetry unless such an order lowers it. All this is at 0 K, for perfectly ordered crystals, without zero-point energy, spin–orbit coupling or a Hubbard U. D4 adds an attraction between pairs of atoms, whose strength goes by their elements, their numbers of neighbours and their estimated charges, and a term for triples. For many elements the pairs' strength can change abruptly with the number of neighbours, which put steps of up to 40 meV per atom in the energies of their measured crystals as we scaled the cells. Such steps turned up with Be, Na, Mg, K, Ca, Cr, Mn, Fe, Co, Ni, Rb, Sr, Tc, Ru, Pd, In, Sn, Cs, Ba, Eu, Re, Os, Tl and Pb, though seldom with some of them. Smaller ones, of up to about 7 meV per atom, also turned up with some of the other elements, most often Mo and W."}, "notes": ["The dispersion term of r²SCAN+D4 can change abruptly with an atom's number of neighbours. As we scaled measured crystals' cells, this put steps of up to 10 meV per atom in the energies of some with Ba. We didn't check this crystal or its elements' references for such a step. One could make its cell and energy wrong."], "structure": {"cell": {"a": 13.935, "b": 5.359, "c": 8.954}, "sites": [["Ba", "4c", 0.0781, 0.25, 0.1949], ["V", "4c", 0.286, 0.25, 0.4367], ["V", "4c", 0.3411, 0.25, 0.0273], ["Se", "4c", 0.101, 0.25, 0.7759], ["O", "4c", 0.2762, 0.25, 0.1841], ["O", "4c", 0.303, 0.25, 0.6117], ["O", "4c", 0.4535, 0.25, 0.0773], ["O", "4c", 0.4829, 0.25, 0.7384], ["O", "8d", 0.1118, 0.0042, 0.9031], ["O", "8d", 0.1918, 0.0135, 0.4183]], "relaxed_in": "r²SCAN+D4", "starting_structure": "a measured one from the Crystallography Open Database", "before_relaxation": {"space_group": "Pnma", "cell": {"a": 13.929, "b": 5.379, "c": 8.985}, "sites": [["Ba", "4c", 0.0768, 0.25, 0.1924], ["V", "4c", 0.2851, 0.25, 0.4332], ["V", "4c", 0.3419, 0.25, 0.0232], ["Se", "4c", 0.1009, 0.25, 0.779], ["O", "4c", 0.2772, 0.25, 0.18], ["O", "4c", 0.3011, 0.25, 0.6082], ["O", "4c", 0.4542, 0.25, 0.073], ["O", "4c", 0.4826, 0.25, 0.74], ["O", "8d", 0.1099, 0.0047, 0.9034], ["O", "8d", 0.1913, 0.0127, 0.4135]]}}, "values": {"volume_Å3_per_atom": 13.93, "density_g_per_cm3": 4.43, "formation_energy_eV_per_atom": -2.363, "band_gap_eV": 2.14, "least_direct_gap_eV": 2.22, "magnetic_order": "none"}, "measured": ["Measured at an unlisted temperature: a = 13.929 Å, b = 5.379 Å and c = 8.985 Å (Yeon et al., Inorganic Chemistry, 2011; COD 4327889). The relaxed volume is 0.7% smaller. In the measured cell, the relaxed fractional coordinates put every atom within 0.05 Å of its measured place."], "notes_on_the_results": {"notes": ["Relaxed BaV₂O₅(SeO₃): space group Pnma, 48 atoms in the primitive cell, 13.93 Å³ per atom, 4.43 g/cm³", "Neighbours: Ba has 12 O at 2.68 to 3.24 Å. V1 has 6 O (1 at 1.58, 4 at 1.83 to 1.99 and 1 at 2.27 Å) [VO₆ octahedron, uneven bonds, angles 82 to 101°]. V2 has 4 O (1 at 1.63, 1 at 1.67 and 2 at 1.78 Å) [VO₄ tetrahedron, angles 105 to 114°]. Se has 3 O (1 at 1.65 and 2 at 1.75 Å) [SeO₃ trigonal pyramid]. O1 has 2 V at 1.67 and 2.27 Å (144° apart) and 1 Ba at 2.76 Å. O2 has 1 V at 1.58 Å and 2 Ba at 3.24 Å. O3 has 1 V at 1.63 Å and 1 Ba at 2.68 Å. O4 has 1 Se at 1.65 Å and 2 Ba at 2.84 Å. O5 has 1 Se at 1.75 Å, 1 V at 1.99 Å (Se–O–V 132°) and 2 Ba at 2.96 and 3.10 Å. O6 has 2 V at 1.78 and 1.83 Å (133° apart) and 1 Ba at 2.85 Å. The shortest V–V distance is 3.31 Å and Ba–V 3.62 Å.", "DFT ends in this structure both from the starting structure and from a learned potential's guess.", "Formation energy: −2.363 eV per atom, from bcc Ba (space group Im-3m), bcc V (space group Im-3m), trigonal Se (space group P3_121) and O₂ molecules.", "Magnetism: no moments survive from a start with parallel spins.", "Band gap (r²SCAN+D4): 2.14 eV, indirect, from the zone-boundary point k = (0, 0.5, 0.5) to Γ. The least direct gap is 2.22 eV, at Γ. Here k is in the reciprocal axes of the conventional cell."]}, "run_times": {"this_calculation": ["The learned potential PET-OMat, first guess at the structure, which DFT may not use (48 atoms): 17 s on 4 vCPUs (AMD EPYC).", "r²SCAN+D4 single point, 3 runs (48 atoms): from 30 s to 46 s (both of those: 16 k-points, spin-polarised) on 16 vCPUs (Intel Xeon), summing to 1.9 min.", "r²SCAN+D4 relaxation, 2 runs (48 atoms): 20 s (12 k-points, 9 steps) and 28 s (16 k-points, 10 steps) on 16 vCPUs.", "r²SCAN+D4 single point with band energies, 2 runs (48 atoms, 16 k-points): 16 s (bands at 10 k-points) and 49 s (bands at 47 k-points) on 16 vCPUs.", "Together these used 62 vCPU-minutes."]}}